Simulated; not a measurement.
{"formula": "RbPuF5", "space_group": "C2/c", "property": "effective masses", "method": {"name": "r²SCAN without spin–orbit coupling or phonons, as the bare bands' conductivity masses, averaged over each edge's carriers at 300 K", "program": "The DFT code and BoltzTraP2 26.3.1"}, "notes": ["A carrier's mass is the harmonic mean over directions.", "The distance to the next band is the least at one k-point, among the states within 0.1 eV of the edge.", "A density-of-states mass is that of one band with both spins which would hold as many carriers.", "The moments are held in their order, which a real crystal may have lost at 300 K. Another order, even of nearly the same energy, can halve or double a heavy mass.", "Values are capped at 50 mₑ. A heavier mass is only rough, and the interpolation's noise can make it far too light.", "In reality an actinide's 5f bands are much changed by spin–orbit coupling and by correlation, which are left out, so the figures for any edge that is made of them are only a rough guide.", "Coordinates of k are in the reciprocal axes of the conventional cell.", "The remaining notes are on the crystal's structure and ground state.", "A partly filled 5f shell has several states in r²SCAN, and a calculation can end in one that is up to 0.1 eV per atom above the lowest, with another gap and another ranking of the magnetic orders.", "r²SCAN puts the filled 5f levels of plutonium too high and the empty ones too low, so the real gap may be much wider than r²SCAN's, as it was by 1.5 to 2 eV in our tests of three dioxides.", "With spin–orbit coupling a gap in r²SCAN is usually too narrow, so it needn't be nearer the real one than the gap without.", "r²SCAN can choose the wrong magnetic order, or give one to a crystal that really has none."], "caution": "Some of these results are doubtful; see the notes after them.", "structure": {"cell": {"a": 10.508, "b": 7.776, "c": 8.943, "beta": 112.82}, "sites": [["Rb", "4e", 0, 0.4722, 0.25], ["Pu", "4a", 0, 0, 0], ["F", "4e", 0, 0.0563, 0.25], ["F", "8f", 0.0022, 0.2726, 0.9778], ["F", "8f", 0.2164, -0.004, 0.6098]], "relaxed_in": "r²SCAN", "starting_structure": "a calculated one from the Alexandria database"}, "values": {"electron_mass_mₑ": 17, "electron_masses_by_direction_mₑ": {"along c": 5.6, "along b": "over 50", "normal to the bc plane": "over 50"}, "electron_density_of_states_mass_mₑ": 14, "effective_density_of_conduction_states_at_300_K_per_cm3": 1.4e+21, "conduction_bottom_at": "Γ", "distance_to_the_next_conduction_band_of_its_spin_eV": 0.0, "distance_to_the_conduction_bottom_of_the_other_spin_eV": 1.04, "hole_mass_mₑ": "over 50", "hole_masses_by_direction_mₑ": {"along c": 26, "normal to the bc plane": "over 50", "along b": "over 50"}, "hole_density_of_states_mass_mₑ": 15, "effective_density_of_valence_states_at_300_K_per_cm3": 1.4e+21, "valence_top_at": "Γ", "distance_to_the_next_valence_band_of_its_spin_eV": 0.0, "distance_to_the_valence_top_of_the_other_spin_eV": 2.64}, "ground_state": {"method": "r²SCAN", "program": "dft", "energy_above_hull_meV_per_atom": 97, "magnetic_order": "ferromagnetic", "kind_of_order_is_decided_in_this_method": false}, "notes_on_the_results": {"notes": ["Electrons, whose edge lies at Γ: 5.62 mₑ along c, over 1600 along b and over 1600 normal to the bc plane, with a harmonic mean of 16.8. Their density-of-states mass, that of one band with both spins which would hold as many carriers as all their valleys do, is 14.4 mₑ. At the edge's own wavevector, the next band of its spin lies 0.18 eV higher. Among the states within 0.1 eV of the edge, that vertical distance falls to zero. The other spin's edge lies about 1.04 eV higher.", "Holes, whose edge lies at Γ: 26.5 mₑ along c, 180 normal to the bc plane and 650 along b, with a harmonic mean of 67. Their density-of-states mass, that of one band with both spins which would hold as many carriers as all their valleys do, is 14.9 mₑ. At the edge's own wavevector, the next band of its spin lies 0.06 eV lower. Among the states within 0.1 eV of the edge, that vertical distance falls to zero. The other spin's edge lies about 2.64 eV lower.", "HSE06 puts the conduction bottom at zone-boundary point k = (0.5, 0.5, 0), so the electrons' masses may differ from these.", "HSE06 puts the valence top at zone-boundary point k = (0.5, 0.5, 0), so the holes' masses may differ from these.", "The gap of these bands, 1.31 eV, is well under HSE06's, 3.76, so their edges may be other states than the real ones, or have other shapes.", "A check of the slopes at some points suggests that the interpolation makes the electrons about 8% too light.", "The remaining notes are on the crystal's structure and ground state.", "The ground state's moments on plutonium are the spins alone, without the orbital moments that spin–orbit coupling brings. The real moments on plutonium, and their order, may be quite different, or they may vanish.", "The magnetic order is undecided, since the lowest states are too close to rank with confidence.", "The gap depends on the order: in r²SCAN and on the same k-points, another state, with opposed spins and no net moment, has a gap that is 0.07 eV wider."], "on_the_method": {"known_error": "We have no test on magnets or on bands as narrow as its electrons' and holes', whose masses depend strongly on the functional, and whose real carriers often hop as small polarons."}}, "run_times": {"this_property": ["r²SCAN single point with band energies, 5 runs (14 atoms, 144 k-points, spin-polarised): from 57 s (bands at 1 k-point) to 2.0 min (bands at 320 k-points) on 16 vCPUs (AMD EPYC), summing to 7.2 min.", "BoltzTraP2, band interpolation and Boltzmann transport (14 atoms, 8 bands, 157 irreducible k-points): 3 s on 4 vCPUs (AMD EPYC).", "Together these used 1.9 vCPU-hours."]}}